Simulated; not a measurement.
{"formula": "La2Y2O", "space_group": "P4/mmm", "property": "optical response and colour of a metal", "method": {"name": "r²SCAN+rVV10", "program": "dft", "known_error": "In our tests on 21 metals, its reflectance near 633 nm missed the measured one by 4 percentage points in the median, but by 19 to 28 in copper, TiN and AuAl₂, and in an earlier test by 38 in VN."}, "notes": ["The spectrum is that of independent particles, without local fields or spin–orbit coupling. The free electrons' damping isn't calculated, but taken as 0.1 eV. The transitions between bands are smeared by 0.1 eV, and their lifetimes, which would smooth peaks and dips, are left out.", "A reflectance is a flat surface's at normal incidence, and the colour is that of its mirror reflection in daylight. They and ε are means over polarisations. The film is free-standing and has that mean ε, and the sunlight is AM1.5G. The sphere is far smaller than the wavelength, and a value for a range is a mean over photon energy.", "r²SCAN+rVV10 misplaces the f levels of La, so the transitions from or to them are unreliable.", "The lowest plasmon is taken as the first energy at which ε₁ rises through zero with an ε₂ under 2, or under 5 if that zero is sharp. The strongest peak of energy loss can lie far higher. Over 8 eV ε₁ often grazes zero, so the plasmon can be many eV wide, and another zero could have counted. Its energy hasn't been tested against measurement."], "structure": {"cell": {"a": 5.36, "c": 4.613}, "sites": [["La", "2e", 0, 0.5, 0.5], ["Y", "1a", 0, 0, 0], ["Y", "1c", 0.5, 0.5, 0], ["O", "1b", 0, 0, 0.5]], "relaxed_in": "r²SCAN+rVV10", "starting_structure": "a calculated one from the Alexandria database"}, "values": {"unscreened_plasma_energy_of_free_electrons_eV": 3.88, "least_unscreened_plasma_energy_over_polarisations_eV": 3.8, "polarisation_of_plasmon_and_onset": "none, as they are those of the mean ε", "lowest_plasmon_eV": 9.3, "interband_onset_eV": null, "reflectance_percent": {"450 nm": 58, "550 nm": 63, "633 nm": 62, "650 nm": 62}, "permittivity_at_633_nm": {"ε1": -8.0, "ε2": 18}, "interband_ε2": {"0.5 eV": 66, "0.75 eV": 42, "1 eV": 39, "1.25 eV": 32, "1.5 eV": 21, "2 eV": 17, "3 eV": 8.6, "5 eV": 3.9}, "plasmonic_quality_−ε1/ε2_at_633_nm": 0.45, "colour_CIELAB": {"L*": 83, "a*": -2, "b*": 4, "C*": 4}, "sunlight_absorbed_by_an_opaque_piece_percent": 36, "daylight_through_a_10_nm_film_percent": 28, "width_of_hyperbolic_range_eV": 0.0, "absorption_of_a_small_sphere_in_water_um2_per_um3": {"400 to 700 nm": 21, "700 to 1350 nm": 5.3}, "mean_interband_ε2_from_800_to_2500_nm": 37}, "ground_state": {"method": "r²SCAN+rVV10", "program": "dft", "energy_above_hull_meV_per_atom": 49, "magnetic_order": "none"}, "notes_on_the_results": {"notes": ["The free electrons' plasma energy is 3.88 eV (3.9 across c and 3.8 along c). The mean ε₁ first rises through zero at 6.89 eV, but with an ε₂ of 2.2 that is too damped to count as a plasmon. With such a loss a zero counts only if its width is under a fifth of its energy, and this one's width is 1.61 eV. The lowest zero that is sharp, or has little loss, is the plasmon at 9.30 eV.", "Up to 8 eV, the mean ε₂ of the transitions between bands has a local peak of 3.1 at 7.4 eV. It is already over 1 at 0.3 eV, the lowest energy that is looked at, so no onset is given. A clear window, in which it stays under 1 just above the plasmon, is looked for only where the plasmon lies under 5 eV.", "Between 0.5 and 5 eV, a small sphere of it in water absorbs with its most prominent peak at 4.12 eV, where its cross-section for each volume is 99 μm² per μm³ and ε is −1.9 + 3.1i for the polarisation that absorbs most. The sphere's plasmon needs ε₁ near −3.5 and a small ε₂.", "From 6.68 eV to 7.47 eV, ε₁ is negative for one polarisation and positive for another, and that is the widest of several such stretches. But to count as hyperbolic it has to be larger in size than ε₂ in both, and no such range is 0.05 eV wide. Within that stretch it comes nearest at 7.04 eV, where ε is 1.0 + 2.6i across c and −1.1 + 2.0i along c."]}, "run_times": {"this_property": ["r²SCAN+rVV10 single point with independent-particle optics (5 atoms, 432 k-points, 71 empty bands): 6.0 min on 4 vCPUs (AMD EPYC)."]}}